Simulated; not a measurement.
{"formula": "CsCoRhF6", "space_group": "Imma", "property": "magnetic ground state among collinear orders", "method": {"name": "r²SCAN+U (U = 2.3 eV on Co)", "program": "dft", "known_error": "On oxides and halides with a U in our tests, it told rightly whether a magnet has a net moment or is an antiferromagnet in 158 of 184, missed measured ordered moments by 0.3 μB on average, and gave an order to 10 of 11 that really have none. Its competing phases and elements may have used any of our builds. Put on one zero, their energies agreed within 0.13 meV per atom in nine of ten, but about one magnetic run in fifty ended in another state."}, "notes": ["The moments are spins alone, and a site's is that within a sphere whose radius is about 0.4 of its atom's shortest bond.", "In our tests on five chlorides and bromides, the gap in r²SCAN with a U was up to 1.5 eV too narrow. We have tested no fluoride, whose gap may be several eV too narrow."], "caution": "Some of these results are doubtful; see the notes after them.", "values": {"magnetic_order": "antiferromagnetic", "kind_of_order_is_decided_in_this_method": true, "net_moment_μB_per_formula_unit": 0.0, "site_moments_μB": {"Co": [2.62, -2.62]}, "list_of_orders": [{"order": "the ground state's order (spins opposed in all of the Co–Co pairs at 3.72 Å, all at 6.40 Å and none at 7.32 Å)", "energy_meV_per_magnetic_atom": -7.6}, {"order": "spins opposed in all of the Co–Co pairs at 3.72 Å, half at 6.40 Å and all at 7.32 Å", "energy_meV_per_magnetic_atom": -6.8}, {"order": "spins opposed in all of the Co–Co pairs at 3.72 Å, none at 6.40 Å and none at 7.32 Å", "energy_meV_per_magnetic_atom": -6.0}, {"order": "spins opposed in half of the Co–Co pairs at 3.72 Å, half at 6.40 Å and none at 7.32 Å", "energy_meV_per_magnetic_atom": -3.8}, {"order": "parallel spins", "energy_meV_per_magnetic_atom": 0}]}, "structure": {"cell": {"a": 7.445, "b": 7.322, "c": 10.491}, "sites": [["Cs", "4e", 0, 0.25, 0.6157], ["Co", "4c", 0.25, 0.25, 0.25], ["Rh", "4a", 0, 0, 0], ["F", "4e", 0, 0.25, 0.3174], ["F", "4e", 0, 0.25, 0.9255], ["F", "16j", 0.1958, 0.0465, 0.1231]], "relaxed_in": "r²SCAN+U (U = 2.3 eV on Co)", "starting_structure": "a guess, made by putting other elements into another crystal's structure, and relaxing or resizing it with learned potentials"}, "ground_state": {"method": "r²SCAN+U", "program": "dft", "energy_above_hull_meV_per_atom": 0}, "notes_on_the_results": {"notes": ["By their coarse meshes of k-points, the list's energies can be several meV off.", "Spins are opposed in all of the Co–Co pairs at 3.72 Å. The spins form alternating (101) layers, 3.0 Å apart.", "This is the lowest state found from ten collinear starts. The list's distances and energies, per Co, are from rougher runs with fewer k-points, on the structure relaxed from parallel spins. With the full k-points, and relaxed only where that promised a gain, this state lies 7.6 meV per Co below parallel spins. Relaxing this order promised next to no gain, so its structure is the one to which the parallel start relaxed. The list leaves out further states, from −3.1 up.", "The electrons with a U may settle in several states, and this is the lowest that a search found in this cell."]}}